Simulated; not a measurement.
{"formula": "Li2HfZrIr2Ge2", "space_group": "P-4m2", "property": "orbital make-up of the electronic states", "method": {"name": "r²SCAN, with Löwdin's projections of the states", "program": "our DFT code", "known_error": "In our tests on 61 crystals, our DFT code and VASP agreed within 0.05 eV on a centre and 1 point on a share nine times in ten, but another choice of orbitals often changes a share by 10 to 60% of itself, and typically moves a centre by 0.1 eV, or by 0.3 for an early metal's d and 0.7 for a metal's p."}, "notes": ["Our DFT code projects the states on free atoms' orbitals, made orthogonal by Löwdin's method, and our own script averages over energy, so counts and shares are approximate.", "A shell's centre is the mean energy of the middle 80% of its filled states, over all its element's atoms, and its marks are the means around their 10% and 90% points. Its count includes its share of the bonds, so a formally empty shell has one too.", "Energies are from the valence-band top, and states are counted down to −12 eV, or −17 for Hf 5d, Zr 4d, Ge 4s and Ge 4p. A shell may have gaps between its marks, so its centre is a mean and needn't be a level. Weight in a distant band can pull a mark far out, and the centre too.", "The shares of the highest filled and the lowest empty state are means over any states that are degenerate with them. Those within 0.3 eV can differ, since a flatter band nearby can outweigh that state.", "The rest of the states lies in shells that aren't named, such as most elements' outer s, or in no orbital, as between the atoms. Most metals' empty p shells aren't projected on, so their neighbours' counts and shares take in part of that weight.", "These states are calculated without spin–orbit coupling, which would split Hf 5d and Ir 5d.", "The remaining notes are on the crystal's structure and ground state.", "In an intermetallic compound, boride, carbide or silicide of a transition metal, the gap in r²SCAN can be too wide as well as too narrow."], "values": {"filled_shells": {"Hf 5d": {"electrons_per_atom": 3.2, "centre_eV": -2.36, "lower_mark_eV": -6.1, "upper_mark_eV": -0.4}, "Zr 4d": {"electrons_per_atom": 3.2, "centre_eV": -2.22, "lower_mark_eV": -5.6, "upper_mark_eV": -0.4}, "Ir 5d": {"electrons_per_atom": 8.0, "centre_eV": -2.89, "lower_mark_eV": -4.5, "upper_mark_eV": -1.3}, "Ge 4s": {"electrons_per_atom": 1.3, "centre_eV": -9.21, "lower_mark_eV": -10.0, "upper_mark_eV": -4.9}, "Ge 4p": {"electrons_per_atom": 3.2, "centre_eV": -3.3, "lower_mark_eV": -5.4, "upper_mark_eV": -0.6}}, "shares_within_0.3_eV_of_the_valence_band_top_percent": {"Ir 5d": 29, "Zr 4d": 22, "Ge 4p": 20, "Hf 5d": 20, "the rest": 8}, "shares_within_0.3_eV_of_the_conduction_band_bottom_percent": {"Ge 4s": 36, "Ir 5d": 16, "Zr 4d": 10, "Ge 4p": 7, "Hf 5d": 6, "the rest": 25}, "shares_of_the_highest_filled_state_percent": {"Ir 5d": 41, "Ge 4p": 20, "Zr 4d": 19, "Hf 5d": 12, "the rest": 8}, "shares_of_the_lowest_empty_state_percent": {"Ge 4s": 60, "Ir 5d": 2, "the rest": 38}}, "structure": {"cell": {"a": 4.409, "c": 6.238}, "sites": [["Li", "2g", 0, 0.5, 0.2486], ["Hf", "1a", 0, 0, 0], ["Zr", "1c", 0.5, 0.5, 0.5], ["Ir", "2g", 0, 0.5, 0.7525], ["Ge", "1b", 0.5, 0.5, 0], ["Ge", "1d", 0, 0, 0.5]], "relaxed_in": "r²SCAN", "starting_structure": "a calculated one from the Open Quantum Materials Database"}, "ground_state": {"method": "r²SCAN", "program": "our DFT code", "energy_above_hull_meV_per_atom": 0, "magnetic_order": "none"}, "run_times": {"this_property": ["Our DFT code, r²SCAN single point with density of states (8 atoms, 144 k-points, 1,521-point k-mesh for the density of states): 72 s on 4 vCPUs (Intel Xeon)."]}}